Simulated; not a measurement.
{"formula": "Ni2Te", "space_group": "P-3m1", "property": "electric field gradients and quadrupole couplings", "method": {"name": "r²SCAN+rVV10", "program": "our DFT code", "known_error": "In our tests on 74 crystals, 83 quadrupole couplings of various elements lay typically 10% from the measured ones, and within 25% four times in five, though small ones can be far off."}, "notes": ["The gradients are for atoms at rest. Vzz is the tensor's principal value of largest size. A coupling is the size of eQVzz/h, for the isotope's tabulated quadrupole moment Q (Stone, IAEA, INDC(NDS)-0833, 2021). A site's number counts its element's sites in the structure's order.", "Spin–orbit coupling is left out, which can move the gradients at and beside Te. In our tests it moved some heavy elements' by next to nothing, and Bi's in Bi₂Se₃ by over half."], "caution": "Some of these results are doubtful; see the notes after them.", "structure": {"cell": {"a": 3.976, "c": 7.435}, "sites": [["Ni", "2c", 0, 0, 0.1614], ["Ni", "2d", "1/3", "2/3", 0.0561], ["Te", "2d", "1/3", "2/3", 0.7121]], "relaxed_in": "r²SCAN+rVV10", "starting_structure": "a calculated one from the Alexandria database"}, "values": {"sites": {"Ni1": {"Vzz_1e21_V_per_m2": -0.41, "asymmetry": 0.0, "Vzz_axis": "along c (towards a neighbouring Ni)", "isotope": "61Ni", "quadrupole_coupling_size_MHz": 1.6, "highest_NQR_line_MHz": 0.801}, "Ni2": {"Vzz_1e21_V_per_m2": 1.45, "asymmetry": 0.0, "Vzz_axis": "along c (towards a neighbouring Te)", "isotope": "61Ni", "quadrupole_coupling_size_MHz": 5.69, "highest_NQR_line_MHz": 2.84}, "Te": {"Vzz_1e21_V_per_m2": -4.3, "asymmetry": 0.0}}}, "ground_state": {"method": "r²SCAN+rVV10", "program": "our DFT code", "energy_above_hull_meV_per_atom": 15, "magnetic_order": "none"}, "notes_on_the_results": {"notes": ["At Ni1, a coarser mesh of k-points changes the gradient by 11%.", "At Ni2, a coarser mesh of k-points changes the gradient by 6%.", "By Löwdin's projections, Ni1's d orbitals hold 8.93 electrons, and dxy + dx²−y² − (dxz + dyz)/2 − dz² is −0.09, with z along the axis of Vzz; Ni2's d orbitals hold 8.94 electrons, and dxy + dx²−y² − (dxz + dyz)/2 − dz² is −0.04, with z along the axis of Vzz. These counts move charge from anions to cations, so they compare only between sites with like neighbours, and to about 0.03 electron. A positive imbalance makes Vzz more positive, but uneven p orbitals, which aren't counted, often outweigh it.", "The gradient at Ni1 and Ni2 is less sure than the known error says. In our repeats of gradients over 0.3 × 10²¹ V/m² that passed our other checks, our DFT code's and VASP's sizes differed by over a quarter at 17 of 48 sites of Ni and 12 of 44 of Ir, against 4% of all others.", "At Te, a coarser mesh of k-points may change the gradient by up to a quarter, or by 0.04 × 10²¹ V/m² where it is small."]}, "run_times": {"this_property": ["Our DFT code, r²SCAN+rVV10 single point with electric field gradients, 2 runs (6 atoms): 9 s (2,304 k-points) and 18 s (4,356 k-points) on 16 vCPUs (AMD EPYC).", "Our DFT code, r²SCAN+rVV10 single point (6 atoms, 1,029 k-points): 26 s on 4 vCPUs (AMD EPYC).", "Together these used 8.9 vCPU-minutes."]}}